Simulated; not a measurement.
{"formula": "BaTiO3", "space_group": "P4mm", "property": "a U for most anions' p and metals' d shells, and the gap", "method": {"name": "ACBN0, starting from the crystal as relaxed in r²SCAN", "program": "Octopus 16.4; Quantum ESPRESSO 7.5", "run_in": "PBEsol+U by ACBN0", "as_run": ["Octopus calculated a U, less its J, for each shell below, from its own orbitals and occupations by ACBN0, self-consistently in PBEsol, without spin or spin–orbit coupling and with no atom moved."], "by_quantity": ["band gap: PBEsol with ACBN0's U's"], "in_general": "ACBN0 gives most anions' p shells and most metals' filled or filling d shells a U, from their Hartree–Fock energy, self-consistently in PBEsol without spin–orbit coupling. Its orbitals aren't orthogonalised, which can change gaps by 1 eV. A magnet starts from its ground state's order, and its orbitals' states aren't searched. On 67 crystals, four magnetic, our tests missed measured gaps by 0.5 eV on average, and by up to 2.4. Octopus calculates the U's and the bands, and Quantum ESPRESSO checks the gap with the same U's. Our own scripts read the gaps from them."}, "notes": ["Octopus calculated a U, less its J, for each shell below, from its own orbitals and occupations by ACBN0, self-consistently in PBEsol, without spin or spin–orbit coupling and with no atom moved.", "The band edges were sought on the k-mesh, and at the ground state's own edges and nearest valleys."], "values": {"band_gap_by_ACBN0_in_eV": 2.79, "mean_U_of_the_most_electronegative_anion's_p_shell_by_ACBN0_in_eV": 7.1}, "structure": {"cell": {"a": 3.972, "c": 4.113}, "sites": [["Ba", "1a", 0, 0, 0], ["Ti", "1b", 0.5, 0.5, 0.4819], ["O", "1b", 0.5, 0.5, 0.0391], ["O", "2c", 0.5, 0, 0.5221]], "relaxed_in": "r²SCAN", "starting_structure": "a measured one from the Crystallography Open Database"}, "notes_on_the_results": {"notes": ["Hubbard U: Ti 3d 0.55, O1 2p 6.93 and O2 2p 7.12 eV. No other shell gets one. A state counts towards a U by its share on that shell, so the U is smaller, often by half, where the shell's band mixes with another.", "Band gap: those U's give 2.79 eV (Quantum ESPRESSO, which checks it, gives 2.87 eV). It is indirect, and the least direct one is 3.21 eV. In plain PBEsol, on the same structure, the gap is 1.77 eV."]}, "run_times": {"this_calculation": ["Octopus, PBEsol ACBN0 self-consistent DFT+U ground state with a second run without U (5 atoms, 4×4×4 k-mesh, 24×24×24 real-space grid): 94 s on 16 vCPUs (AMD EPYC)."]}}